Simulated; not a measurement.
{"material": "A free film of polar orthorhombic (Pca2₁) Hf0.5Zr0.5O2 with (111) faces, 6 layers of cations thick, at its crystal's own lattice, with 1 × (OH⁻ added on the polarisation's positive face and H⁺ added on its negative one) in the cell, doped with 1 × (1 Ti for Hf) in the cell", "series": ["A free film of Hf0.5Zr0.5O2, 6 layers of cations thick, with 4 in each, at its crystal's own lattice, doped with 1 × (1 Ti for Hf) in the cell. What changes is the phase and its face.", "A free film of a compound in the phase polar orthorhombic (Pca2₁) with (111) faces, 6 layers of cations thick, at its crystal's own lattice, with 1 × (OH⁻ added on the polarisation's positive face and H⁺ added on its negative one) in the cell, doped with 1 × (1 Ti for the host's cation) in the cell. What changes is the compound.", "A free film of polar orthorhombic (Pca2₁) Hf0.5Zr0.5O2 with (111) faces, 6 layers of cations thick, at its crystal's own lattice, with 1 × (OH⁻ added on the polarisation's positive face and H⁺ added on its negative one) in the cell, doped with 1 × (a dopant's neutral group) in the cell. What changes is the dopant."], "method": "Plane-wave PAW DFT in VASP 6.6.1, with static nuclei and a 600 eV cutoff, on a neutral periodic film of Zr12Hf11TiO49H2 with 14 Å of vacuum and a dipole correction. It was cut from the crystal's r²SCAN+rVV10 structure (indexed on a cell of 5.248, 5.039 and 5.061 Å at 90.0°, 90.2° and 90.0°), with a face of 7.142 × 7.275 Å at 60.9°. Hf and Zr fill alternate planes, which cross the film. Energies are on a 1×2 k-mesh that is shifted off Γ. Levels are on a 2×2 one with Γ, which can miss a band's edge, and so are HSE06's energies, as differences from r²SCAN+rVV10's. One-shot HSE06 is HSE06's energy and levels on r²SCAN+rVV10's orbitals, without self-consistency. There is no vibrational energy, substrate or electrode. The cell has 24 cation sites, 4 in each layer, so the dopants aren't dilute. At each depth the learned potential PET-MAD, with an electrostatic term of ours, searched their sites and surroundings, from the undoped film's r²SCAN+rVV10 structure. The dopants stay in the named layers of cations, or for an anion beside them, and anything that only balances their charge may lie about a layer further. The middle is only 2 layers under a face's, so it isn't the bulk. It is both central layers, which dopants may share, so the sign of the vacuum's step there can depend on which the search took. The faces' water and hydroxyls start as in the undoped film. Their protons may move, and their O may be replaced or taken, but they weren't otherwise searched again. A vacancy is the undoped film's site that ends empty, so one at an adsorbed water's or hydroxyl's place means that this has filled the vacancy in the lattice. A dopant may also take a Zr's place, and that Zr then takes a nearby Hf's in its layer. r²SCAN+rVV10 relaxed the lowest few, with every atom free and steps from PET-MAD, and the other functionals' values are single points on the lowest that keeps the phase, or failing that the lowest. For the solution energy the undoped film takes up 1 cation of rutile TiO2 and gives off 1 cation of monoclinic HfO2. By our own mark, a doped film keeps its phase if the bonds of the half of its cations that lie furthest from the dopants are, as vectors, within 0.16 Å of the undoped film's on average.", "known_errors": ["r²SCAN+rVV10's segregation energies, against 4 estimated from annealed surfaces (Y in ZrO2 and Al2O3, Ca in MgO and Mg in Al2O3): 143% off on average (our mark is 50%), and 3 are too large in size; 4 of 4 have the right sign. This missed our marks. Their trends across dopants, and the solution energies, are unchecked.", "The crystals' ionisation energies in HSE06, one-shot or self-consistent, against 9 from photoemission on oxides and GaN: 7% off on average (our mark is 10%), and 3 are too large in size; the changes between them are 71% off (mark 50%), and 24 of 27 go the right way. This missed our marks.", "A search with twice the effort, from another seed, found a lower form, by over 0.05 eV a cell, in 3 of 35 of the dopants' depths that keep their phase. The largest gain was 1.05 eV a cell, or 70% of their mean solution energy.", "With hydrogen on the faces, the levels depend on which of several nearly tied arrangements is lowest. In 33 of our first 94 watered films with several forms, those within 0.1 eV of each other differed by over 0.5 eV in the vacuum's step, and by up to 1.9 eV, or 30% of an ionisation energy.", "In PBEsol, Quantum ESPRESSO's energies for each area differ from VASP's by 1.1% on average, in 82 of our bare films.", "On average over the 306 of our bare Hf0.5Zr0.5O2 films that had both, one-shot HSE06 differs from self-consistent HSE06 by 0.2% in the energy for each area, +0.05 eV (+0.6%) in the ionisation energy and +0.13 eV (+2.4%) in the gap.", "A dopant's own empty level may be further off. One-shot gaps are wider than self-consistent ones by 10% in TiO2, 32% in CeO2, and within 5% of them in our other compounds that had both.", "A doped film often has several nearly tied forms, and which is lowest can change the vacuum's step by 1 eV, or as much as its whole size."], "thickness_at_the_crystal's_density_nm": 1.77, "the_polarisation's_positive_face": "bottom", "segregation_energy_eV_per_Ti": {"about": "The film's energy with the dopants there, over that with them in its middle.", "in the top layer": {"r²SCAN+rVV10": -0.303, "r²SCAN": -0.294, "PBEsol": -0.269, "LDA": -0.257, "one-shot HSE06": -0.282, "methods_agree_on_the_sign": "yes"}, "in the bottom layer": {"r²SCAN+rVV10": -0.389, "r²SCAN": -0.376, "PBEsol": -0.354, "LDA": -0.376, "one-shot HSE06": -0.416, "methods_agree_on_the_sign": "yes"}}, "about_the_edges": "Against the vacuum beside each face. The film's own edges are its last filled and first empty levels, wherever in the film they lie.", "the_undoped_film's_own_edges_eV": {"r²SCAN+rVV10": {"top": {"ionisation_energy": 5.94, "electron_affinity": 1.89}, "bottom": {"ionisation_energy": 6.58, "electron_affinity": 2.53}, "gap": 4.06}, "one-shot HSE06": {"top": {"ionisation_energy": 6.71, "electron_affinity": 1.41}, "bottom": {"ionisation_energy": 7.35, "electron_affinity": 2.05}, "gap": 5.3}}, "about_the_sites": "Coordinations are Hoppe's effective ones, with their weighted bond lengths, and charges are Bader's.", "with_the_dopants": {"in the top layer": {"search": "PET-MAD relaxed 352 starts, of which 0 left the phase, and r²SCAN+rVV10 relaxed 3. Of PET-MAD's starts, 4 came from the forms that like dopants or hosts take. The others ended +0.00 and +0.14 eV from this one.", "r²SCAN+rVV10_change_in_the_bonds_far_from_them_A": 0.0, "that_change_in_each_layer_from_the_top_A": [0.1, 0.02, 0.0, 0.0, 0.0, 0.0], "solution_energy_eV_per_Ti": {"r²SCAN+rVV10": 0.09, "r²SCAN": 0.1, "PBEsol": 0.078, "LDA": 0.113, "one-shot HSE06": 0.174, "methods_agree_on_the_sign": "yes"}, "change_from_the_undoped_film_in_the_top's_vacuum_over_the_bottom's_eV": {"r²SCAN+rVV10": 0.12, "r²SCAN": 0.12, "PBEsol": 0.11, "LDA": 0.11}, "the_film's_own_edges_eV": {"r²SCAN+rVV10": {"top": {"ionisation_energy": 6.06, "electron_affinity": 3.05}, "bottom": {"ionisation_energy": 6.58, "electron_affinity": 3.57}, "gap": 3.01}, "one-shot HSE06": {"top": {"ionisation_energy": 6.83, "electron_affinity": 2.11}, "bottom": {"ionisation_energy": 7.35, "electron_affinity": 2.63}, "gap": 4.71}}, "r²SCAN+rVV10_sites": [{"what": "Ti", "depth_under_the_top_layer_A": 0.12, "coordination": 5.3, "bond_A": 1.975, "bader_charge_e": 2.31}]}, "in the middle": {"search": "PET-MAD relaxed 176 starts, of which 0 left the phase, and r²SCAN+rVV10 relaxed 3. Of PET-MAD's starts, 2 came from the forms that like dopants or hosts take. The others ended +0.04 and +0.06 eV from this one.", "r²SCAN+rVV10_change_in_the_bonds_far_from_them_A": 0.01, "that_change_in_each_layer_from_the_top_A": [0.01, 0.04, 0.07, 0.04, 0.01, 0.01], "solution_energy_eV_per_Ti": {"r²SCAN+rVV10": 0.393, "r²SCAN": 0.394, "PBEsol": 0.347, "LDA": 0.371, "one-shot HSE06": 0.457, "methods_agree_on_the_sign": "yes"}, "change_from_the_undoped_film_in_the_top's_vacuum_over_the_bottom's_eV": {"r²SCAN+rVV10": 0.06, "r²SCAN": 0.06, "PBEsol": 0.06, "LDA": 0.06}, "the_film's_own_edges_eV": {"r²SCAN+rVV10": {"top": {"ionisation_energy": 6.0, "electron_affinity": 3.0}, "bottom": {"ionisation_energy": 6.58, "electron_affinity": 3.58}, "gap": 3.0}, "one-shot HSE06": {"top": {"ionisation_energy": 6.76, "electron_affinity": 2.03}, "bottom": {"ionisation_energy": 7.35, "electron_affinity": 2.61}, "gap": 4.73}}, "r²SCAN+rVV10_sites": [{"what": "Ti", "depth_under_the_top_layer_A": 5.71, "coordination": 5.9, "bond_A": 2.018, "bader_charge_e": 2.35}]}, "in the bottom layer": {"search": "PET-MAD relaxed 353 starts, of which 0 left the phase, and r²SCAN+rVV10 relaxed 3. Of PET-MAD's starts, 5 came from the forms that like dopants or hosts take. The others ended +0.08 and +0.08 eV from this one.", "r²SCAN+rVV10_change_in_the_bonds_far_from_them_A": 0.0, "that_change_in_each_layer_from_the_top_A": [0.0, 0.0, 0.0, 0.01, 0.03, 0.16], "solution_energy_eV_per_Ti": {"r²SCAN+rVV10": 0.005, "r²SCAN": 0.018, "PBEsol": -0.007, "LDA": -0.005, "one-shot HSE06": 0.04, "methods_agree_on_the_sign": "too close to tell"}, "change_from_the_undoped_film_in_the_top's_vacuum_over_the_bottom's_eV": {"r²SCAN+rVV10": -0.09, "r²SCAN": -0.09, "PBEsol": -0.09, "LDA": -0.09}, "the_film's_own_edges_eV": {"r²SCAN+rVV10": {"top": {"ionisation_energy": 5.97, "electron_affinity": 2.55}, "bottom": {"ionisation_energy": 6.7, "electron_affinity": 3.28}, "gap": 3.42}, "one-shot HSE06": {"top": {"ionisation_energy": 6.71, "electron_affinity": 1.55}, "bottom": {"ionisation_energy": 7.44, "electron_affinity": 2.28}, "gap": 5.16}}, "r²SCAN+rVV10_sites": [{"what": "Ti", "depth_under_the_top_layer_A": 14.57, "coordination": 4.5, "bond_A": 1.914, "bader_charge_e": 2.27}]}}, "r²SCAN+rVV10_structure_with_the_dopants_in_the_bottom_layer": {"cell_A": [[7.142, 0.0, 0.0], [3.541, 6.355, 0.0], [0.0, 0.0, 32.7]], "fractional_positions": {"H": "0.6298 0.6309 0.7857; 0.3502 0.8743 0.2143", "O": "0.5872 0.5847 0.7617; 0.0801 0.2897 0.7506; 0.6525 0.1810 0.7440; 0.1397 0.6530 0.7422; 0.4820 0.9625 0.7288; 0.0153 0.0036 0.7052; 0.4755 0.5008 0.6947; 0.8496 0.5918 0.6929; 0.2730 0.2735 0.6694; 0.7422 0.9716 0.6600; 0.3310 0.8621 0.6567; 0.8194 0.3107 0.6527; 0.1430 0.6585 0.6368; 0.6751 0.6800 0.6148; 0.1382 0.1791 0.6054; 0.5190 0.2699 0.6021; 0.9269 0.9566 0.5788; 0.3954 0.6622 0.5706; 0.9921 0.5442 0.5672; 0.4790 0.9948 0.5622; 0.8024 0.3411 0.5469; 0.3361 0.3619 0.5246; 0.7967 0.8585 0.5147; 0.1735 0.9572 0.5120; 0.5845 0.6376 0.4890; 0.0525 0.3492 0.4806; 0.6537 0.2256 0.4770; 0.1387 0.6779 0.4721; 0.4614 0.0251 0.4573; 0.9960 0.0467 0.4345; 0.4569 0.5394 0.4248; 0.8249 0.6433 0.4212; 0.2392 0.3200 0.3991; 0.7098 0.0362 0.3910; 0.3171 0.9082 0.3879; 0.7997 0.3610 0.3811; 0.1144 0.7099 0.3709; 0.6559 0.7306 0.3423; 0.1144 0.2268 0.3334; 0.4801 0.3292 0.3318; 0.8865 0.0084 0.3109; 0.3281 0.7509 0.3077; 0.9860 0.5830 0.2953; 0.4485 0.0515 0.2925; 0.7240 0.4277 0.2742; 0.3143 0.3945 0.2506; 0.0907 0.0972 0.2494; 0.7828 0.9092 0.2442; 0.4095 0.7446 0.2297", "Hf": "0.3267 0.3165 0.7273; 0.3298 0.7890 0.7202; 0.0086 0.9936 0.6359; 0.9924 0.4823 0.6344; 0.6690 0.6726 0.5463; 0.6567 0.1609 0.5425; 0.3284 0.3557 0.4563; 0.3165 0.8440 0.4532; 0.9916 0.0364 0.3662; 0.9741 0.5302 0.3619; 0.6259 0.2117 0.2737", "Zr": "0.8193 0.3352 0.7205; 0.8156 0.8651 0.7192; 0.4881 0.5304 0.6306; 0.4751 0.0231 0.6270; 0.1445 0.2179 0.5404; 0.1351 0.7052 0.5375; 0.8068 0.8985 0.4501; 0.7952 0.3882 0.4468; 0.4627 0.5838 0.3607; 0.4541 0.0726 0.3584; 0.6422 0.7311 0.2754; 0.1148 0.7843 0.2657", "Ti": "0.1523 0.2720 0.2761"}}, "run_times": ["a crystal's r²SCAN+rVV10 relaxation in VASP, with steps from PET-MAD, 2 runs (12 atoms): 281 to 473 s each on 16 vCPUs (AMD EPYC, Intel Xeon).", "a search of the faces with the learned potential PET-MAD, 4 runs (72 to 75 atoms): 229 to 532 s each on 16 vCPUs (AMD EPYC, Intel Xeon).", "a film's r²SCAN+rVV10 relaxation in VASP, with steps from PET-MAD, 17 runs (75 atoms): 620 to 2,388 s each on 16 vCPUs (AMD EPYC, Intel Xeon).", "a search of the dopants' sites with the learned potential PET-MAD, 10 runs (75 atoms): 134 to 336 s each on 32 vCPUs (AMD EPYC, Intel Xeon).", "a search of the dopants' sites with the learned potential PET-MAD, 4 runs (75 atoms): 24 to 105 s each on 8 vCPUs (AMD EPYC, Intel Xeon).", "a film's single points in VASP, in r²SCAN+rVV10, r²SCAN, PBEsol and the LDA, with Bader's charges by critic2, 4 runs (75 atoms): 1,749 to 2,195 s each on 16 vCPUs (AMD EPYC).", "a film's one-shot HSE06 single point in VASP, after one in r²SCAN+rVV10, 4 runs (75 atoms): 1,194 to 1,552 s each on 32 vCPUs (AMD EPYC, Intel Xeon).", "a crystal's single points in VASP, in r²SCAN+rVV10, r²SCAN, PBEsol and the LDA, with Bader's charges by critic2, 2 runs (6 to 12 atoms): 170 to 248 s each on 8 vCPUs (AMD EPYC).", "a crystal's one-shot HSE06 single point in VASP, after one in r²SCAN+rVV10, 3 runs (6 to 12 atoms): 135 to 248 s each on 8 vCPUs (AMD EPYC).", "a crystal's r²SCAN+rVV10 relaxation in VASP, with steps from PET-MAD (6 atoms): 218 s on 8 vCPUs (AMD EPYC).", "a crystal's single points in VASP, in r²SCAN+rVV10, r²SCAN, PBEsol and the LDA, with Bader's charges by critic2 (12 atoms): 176 s on 16 vCPUs (AMD EPYC)."]}